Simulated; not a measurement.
{"formula": "Ag2PdPt3S8", "space_group": "P2/m", "property": "Bader charges", "method": {"name": "r²SCAN, with Bader's analysis of the density", "program": "our DFT code", "known_error": "In our tests on over 100 crystals, our DFT code's and VASP's mean charges of an element differed by 0.01 e in the median, and by about 0.3 e at most, in perchlorates, where our DFT code's match a calculation with all the electrons."}, "notes": ["Sites are numbered by element in the order of the structure's list, and are given only where an element's atoms differ by 0.05 e or more.", "A Bader charge is not an oxidation state: in a salt it's usually smaller, and in an alloy it also counts how the atoms share the space.", "Our own script averages the atoms' charges, and gives any maximum of the density on a bond between two like atoms of a non-metal or metalloid to those atoms.", "The values leave out spin–orbit coupling.", "The remaining notes are on the crystal's structure and ground state.", "r²SCAN puts Cu's and Ag's filled d levels too high, so such a compound's gap is typically 0.6 to 1.1 eV too narrow, and can close."], "structure": {"cell": {"a": 6.282, "b": 7.164, "c": 6.8, "beta": 117.36}, "sites": [["Ag", "2m", 0.2218, 0, 0.4051], ["Pd", "1b", 0, 0.5, 0], ["Pt", "1h", 0.5, 0.5, 0.5], ["Pt", "2j", 0.5, 0.2548, 0], ["S", "2m", 0.2536, 0, 0.7861], ["S", "2n", 0.2315, 0.5, 0.7943], ["S", "4o", 0.3005, 0.2793, 0.2251]], "relaxed_in": "r²SCAN", "starting_structure": "a calculated one, made by putting other elements into a structure from the Materials Project or the Crystallography Open Database and relaxing it with the learned potential PET-OMat"}, "values": {"mean_charges_e": {"Ag": 0.45, "Pd": 0.57, "Pt": 0.48, "S": -0.37}, "charges_of_unlike_sites_e": {"Pt1": 0.35, "Pt2": 0.55, "S1": -0.46, "S2": -0.29, "S3": -0.35}, "mean_basin_volumes_Å3": {"Ag": 20.4, "Pd": 14.3, "Pt": 17.3, "S": 20.6}}, "ground_state": {"method": "r²SCAN", "program": "our DFT code", "energy_above_hull_meV_per_atom": 19, "magnetic_order": "none"}, "run_times": {"this_property": ["Our DFT code, r²SCAN single point with Bader charges (14 atoms, 144 k-points): 48 s on 4 vCPUs (AMD EPYC)."]}}